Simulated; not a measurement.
{"formula": "ZnV2O6", "space_group": "P-1", "property": "phonon spectrum", "method": {"name": "harmonic phonons by finite displacements in r²SCAN", "program": "The DFT code for the forces and phonopy 4.13 for the interpolation, with our own scripts for the force constants and sums", "known_error": "In our tests of r²SCAN on insulators without moments, the highest optical frequency at Γ, without any longitudinal shift, was typically 1.3% from the measured one (91 crystals) and the entropy at 298 K 1.2% (62), with nine in ten within about 6 and 4%, but one soft polar mode was 30% too low."}, "notes": ["The force constants are from frozen waves at 8 distinct wavevectors, on a superlattice that is at least 9 Å across.", "The LO–TO splitting is from Born charges and ε∞ found by perturbation theory with r²SCAN.", "The optical frequencies at Γ are without the shift of the longitudinal modes.", "On a superlattice under 10 Å across the displacements may be off by 5% or more, since it has few of the long waves on which they rest.", "The sums over the modes are given whether or not the crystal survives to each temperature, and leave out anharmonicity and thermal expansion.", "An instability between the calculated wavevectors could be missed, as could a weak one to a uniform strain.", "The Debye temperature is that of a Debye spectrum with the same mean frequency, and can lie far from the usual one, which rests on the sound waves.", "The dispersion's lines are in the reciprocal axes of the conventional cell, and run from Γ up to the wave that doubles the primitive cell. A point with * is interpolated, which is least sure for the lowest branches, and can make a real mode imaginary. At ζ = 0 the longitudinal modes have their shift for that direction. On a superlattice under 10 Å across, a low mode with * can be off by half or more, as one was in our test of HfVGe.", "Wavevectors q are in the reciprocal axes of the conventional cell.", "The remaining notes are on the crystal's structure and ground state.", "In our tests on thirteen oxides of pentavalent V, the gap in r²SCAN was from 13% narrower than the measured one to 30% wider, and more often wider."], "values": {"has_imaginary_modes": false, "highest_frequency_cm-1": 1043, "optical_frequencies_at_gamma_cm-1": [89, 99, 115, 119, 128, 129, 135, 139, 149, 152, 163, 167, 168, 176, 178, 184, 190, 198, 198, 211, 212, 218, 224, 230, 233, 247, 253, 254, 267, 284, 291, 296, 304, 310, 312, 318, 321, 329, 335, 340, 356, 357, 370, 371, 380, 385, 391, 413, 414, 425, 425, 435, 445, 446, 466, 481, 503, 527, 533, 555, 584, 615, 671, 695, 705, 752, 759, 788, 813, 837, 839, 866, 882, 889, 981, 987, 1013, 1015], "highest_longitudinal_frequency_at_gamma_cm-1": 1043, "frequencies_at_zone_boundary_cm-1": {"q = (0, 0, 1/2)": [56, 57, 69, 74, 103, 109, 110, 129, 130, 136, 144, 150, 150, 159, 159, 172, 177, 179, 184, 187, 189, 195, 204, 211, 220, 228, 235, 240, 252, 253, 264, 275, 278, 288, 299, 302, 314, 325, 329, 333, 334, 347, 348, 353, 361, 366, 375, 376, 381, 399, 402, 422, 422, 432, 433, 443, 455, 488, 494, 499, 512, 543, 552, 640, 649, 699, 703, 715, 753, 768, 806, 824, 833, 851, 851, 884, 887, 993, 1004, 1008, 1019], "q = (0, 1/2, 0)": [57, 78, 79, 81, 102, 107, 117, 124, 136, 137, 143, 147, 147, 153, 163, 163, 168, 177, 182, 188, 197, 198, 207, 212, 225, 228, 234, 244, 248, 259, 261, 271, 280, 294, 299, 308, 314, 317, 323, 323, 329, 337, 338, 353, 361, 364, 369, 378, 386, 398, 414, 420, 427, 431, 434, 444, 452, 464, 481, 500, 521, 543, 561, 598, 602, 683, 690, 698, 747, 772, 802, 825, 831, 854, 877, 891, 921, 984, 986, 1018, 1022], "q = (0, 1/2, 1/2)": [74, 75, 84, 88, 102, 110, 110, 112, 128, 134, 142, 144, 149, 150, 167, 172, 178, 183, 186, 187, 197, 198, 204, 206, 234, 236, 240, 244, 246, 253, 259, 273, 279, 281, 291, 299, 309, 328, 332, 337, 338, 340, 351, 352, 358, 365, 376, 379, 382, 388, 397, 425, 431, 431, 438, 440, 452, 488, 491, 496, 499, 532, 536, 640, 658, 666, 677, 714, 732, 773, 802, 824, 827, 876, 881, 882, 891, 996, 1005, 1006, 1014], "q = (1/2, 1/2, 0)": [79, 94, 104, 108, 118, 120, 124, 127, 138, 144, 146, 152, 158, 160, 167, 168, 186, 188, 190, 200, 202, 206, 214, 217, 217, 231, 233, 247, 252, 259, 264, 271, 274, 280, 284, 286, 297, 308, 324, 325, 326, 330, 338, 347, 349, 362, 366, 369, 373, 390, 404, 405, 425, 431, 436, 460, 466, 474, 486, 504, 528, 536, 548, 585, 590, 672, 682, 705, 743, 773, 795, 829, 868, 870, 871, 894, 939, 988, 990, 1009, 1028], "q = (1/2, 0, 0)": [92, 94, 98, 107, 115, 116, 123, 124, 132, 146, 150, 150, 156, 159, 163, 169, 176, 188, 189, 193, 193, 206, 214, 216, 228, 245, 247, 248, 254, 264, 268, 270, 280, 283, 288, 291, 302, 303, 314, 317, 324, 324, 347, 350, 350, 359, 362, 364, 372, 384, 398, 413, 418, 423, 442, 455, 468, 475, 483, 506, 520, 530, 549, 587, 597, 668, 678, 690, 757, 804, 824, 835, 847, 874, 876, 906, 914, 988, 989, 1012, 1028], "q = (1/2, 0, 1/2)": [93, 95, 96, 105, 106, 121, 124, 125, 131, 138, 141, 149, 161, 163, 180, 181, 183, 190, 190, 195, 199, 206, 219, 219, 226, 234, 237, 248, 260, 261, 267, 268, 274, 280, 286, 291, 298, 306, 316, 317, 326, 333, 340, 343, 353, 360, 366, 368, 372, 397, 398, 404, 413, 435, 439, 465, 469, 488, 494, 499, 501, 531, 536, 608, 617, 653, 654, 709, 747, 808, 824, 833, 851, 875, 877, 900, 907, 992, 1004, 1008, 1018], "q = (1/2, 1/2, 1/2)": [95, 99, 104, 110, 114, 117, 119, 133, 133, 138, 140, 152, 160, 161, 172, 177, 185, 187, 191, 197, 198, 201, 219, 223, 227, 228, 235, 236, 252, 253, 259, 265, 272, 277, 291, 300, 306, 308, 313, 314, 327, 330, 339, 345, 356, 359, 365, 372, 377, 400, 402, 412, 418, 437, 444, 461, 467, 492, 494, 501, 501, 526, 533, 611, 615, 657, 658, 715, 747, 775, 795, 826, 863, 868, 870, 916, 918, 992, 1002, 1010, 1018]}, "dispersion_cm-1": {"(ζ, 0, 0)": {"ζ = 0": [0, 0, 0, 89, 99, 115, 122, 128, 135, 136, 147, 152, 156, 163, 167, 176, 177, 182, 184, 192, 198, 211, 212, 218, 220, 224, 230, 233, 248, 254, 256, 267, 287, 291, 297, 304, 310, 313, 318, 323, 329, 335, 343, 356, 357, 370, 372, 384, 385, 391, 413, 414, 425, 425, 435, 445, 447, 467, 481, 503, 527, 545, 558, 584, 615, 671, 705, 732, 752, 767, 813, 819, 837, 839, 877, 889, 941, 982, 987, 1015, 1033], "ζ = 1/4*": [52, 59, 90, 96, 99, 116, 123, 130, 136, 142, 147, 151, 155, 159, 168, 168, 179, 182, 189, 193, 199, 206, 207, 213, 221, 233, 235, 245, 248, 262, 266, 274, 283, 286, 292, 296, 304, 308, 318, 320, 324, 338, 345, 348, 356, 361, 368, 377, 380, 383, 403, 414, 423, 429, 433, 448, 457, 472, 482, 504, 525, 538, 553, 585, 608, 669, 689, 709, 748, 796, 820, 834, 835, 857, 881, 888, 933, 985, 988, 1014, 1031], "ζ = 1/2": [92, 94, 98, 107, 115, 116, 123, 124, 132, 146, 150, 150, 156, 159, 163, 169, 176, 188, 189, 193, 193, 206, 214, 216, 228, 245, 247, 248, 254, 264, 268, 270, 280, 283, 288, 291, 302, 303, 314, 317, 324, 324, 347, 350, 350, 359, 362, 364, 372, 384, 398, 413, 418, 423, 442, 455, 468, 475, 483, 506, 520, 530, 549, 587, 597, 668, 678, 690, 757, 804, 824, 835, 847, 874, 876, 906, 914, 988, 989, 1012, 1028]}, "(0, ζ, 0)": {"ζ = 0": [0, 0, 0, 89, 99, 115, 119, 128, 131, 135, 139, 149, 152, 163, 167, 169, 176, 179, 184, 190, 198, 208, 212, 218, 224, 227, 230, 233, 247, 254, 267, 268, 286, 291, 297, 304, 310, 313, 318, 324, 329, 335, 341, 356, 359, 370, 371, 385, 387, 391, 413, 422, 425, 430, 435, 445, 447, 467, 481, 503, 527, 535, 576, 587, 615, 672, 696, 705, 752, 759, 813, 814, 837, 839, 882, 889, 923, 981, 987, 1015, 1026], "ζ = 1/4*": [34, 41, 78, 93, 94, 104, 117, 118, 128, 139, 141, 149, 150, 157, 163, 174, 175, 182, 185, 190, 195, 204, 207, 213, 224, 228, 230, 239, 242, 257, 263, 275, 281, 293, 301, 305, 310, 315, 322, 324, 326, 336, 342, 353, 362, 367, 369, 381, 387, 396, 414, 423, 425, 430, 438, 441, 450, 465, 481, 501, 523, 540, 571, 587, 613, 676, 688, 717, 734, 776, 801, 823, 834, 846, 880, 890, 922, 982, 987, 1016, 1025], "ζ = 1/2": [57, 78, 79, 81, 102, 107, 117, 124, 136, 137, 143, 147, 147, 153, 163, 163, 168, 177, 182, 188, 197, 198, 207, 212, 225, 228, 234, 244, 248, 259, 261, 271, 280, 294, 299, 308, 314, 317, 323, 323, 329, 337, 338, 353, 361, 364, 369, 378, 386, 398, 414, 420, 427, 431, 434, 444, 452, 464, 481, 500, 521, 543, 561, 598, 602, 683, 690, 698, 747, 772, 802, 825, 831, 854, 877, 891, 921, 984, 986, 1018, 1022]}, "(0, 0, ζ)": {"ζ = 0": [0, 0, 0, 90, 99, 115, 119, 128, 129, 135, 139, 150, 152, 163, 167, 169, 176, 179, 184, 191, 198, 199, 212, 214, 218, 224, 230, 233, 249, 253, 254, 267, 287, 291, 304, 309, 310, 318, 320, 329, 334, 340, 353, 356, 360, 370, 371, 382, 385, 395, 413, 416, 425, 435, 445, 445, 448, 481, 488, 503, 527, 533, 556, 615, 661, 694, 705, 718, 752, 769, 813, 813, 837, 839, 866, 882, 889, 987, 999, 1015, 1019], "ζ = 1/4*": [30, 37, 60, 80, 100, 104, 121, 126, 131, 136, 142, 149, 156, 160, 163, 167, 176, 181, 186, 190, 192, 200, 208, 211, 219, 225, 230, 234, 251, 252, 262, 272, 280, 292, 303, 308, 310, 319, 323, 329, 338, 342, 348, 358, 360, 371, 373, 379, 386, 391, 409, 419, 426, 431, 439, 444, 453, 484, 490, 501, 522, 537, 554, 625, 658, 696, 704, 717, 753, 768, 807, 820, 836, 842, 861, 883, 889, 990, 1001, 1013, 1019], "ζ = 1/2": [56, 57, 69, 74, 103, 109, 110, 129, 130, 136, 144, 150, 150, 159, 159, 172, 177, 179, 184, 187, 189, 195, 204, 211, 220, 228, 235, 240, 252, 253, 264, 275, 278, 288, 299, 302, 314, 325, 329, 333, 334, 347, 348, 353, 361, 366, 375, 376, 381, 399, 402, 422, 422, 432, 433, 443, 455, 488, 494, 499, 512, 543, 552, 640, 649, 699, 703, 715, 753, 768, 806, 824, 833, 851, 851, 884, 887, 993, 1004, 1008, 1019]}}, "density_of_states": {"bin_width_cm-1": 100, "percent_of_modes": [5, 21, 18, 18, 11, 5, 4, 4, 7, 3, 3]}, "mean_frequency_cm-1": 401, "mean_frequency_by_element_cm-1": {"Zn": 170, "V": 376, "O": 448}, "debye_temperature_of_the_mean_frequency_K": 770, "widest_gap_cm-1": 40, "branch_groups": [{"branches": 63, "range_cm-1": [0, 576], "kinetic_energy_percent": {"O": 63, "V": 22, "Zn": 14}}, {"branches": 14, "range_cm-1": [584, 941], "kinetic_energy_percent": {"O": 78, "V": 22}}, {"branches": 4, "range_cm-1": [981, 1043], "kinetic_energy_percent": {"O": 77, "V": 22}}], "zero_point_energy_meV_per_atom": 74.6, "vibrational_free_energy_meV_per_atom": {"50 K": 74, "100 K": 73, "200 K": 65, "298 K": 50, "600 K": -31, "1000 K": -193}, "vibrational_entropy_J_per_K_mol_atoms": {"50 K": 0.9, "100 K": 4.1, "200 K": 11.7, "298 K": 18.2, "600 K": 32.6, "1000 K": 44.6}, "isochoric_heat_capacity_J_per_K_mol_atoms": {"50 K": 2.4, "100 K": 7.4, "200 K": 14.4, "298 K": 18.2, "600 K": 22.6, "1000 K": 24.0}, "isochoric_specific_heat_at_298_K_J_per_g_K": 0.621, "mean_on_site_force_constant_N_per_m": {"Zn": 140, "V": 639, "O": 251}, "rms_displacement_along_one_axis_at_298_K_Å": {"Zn": 0.087, "V": 0.071, "O": 0.09}, "rms_displacement_along_one_axis_at_0_K_Å": {"Zn": 0.043, "V": 0.038, "O": 0.058}, "rms_displacement_by_axis_at_298_K_Å": {"Zn": {"a": 0.096, "b": 0.088, "c": 0.074}, "V": {"a": 0.074, "b": 0.067, "c": 0.072}, "O": {"a": 0.092, "b": 0.089, "c": 0.089}}}, "measured": ["Measured on V2ZnO6 (C2/m): highest zone-centre phonon 914 cm⁻¹ (powder, Raman)."], "structure": {"cell": {"a": 4.829, "b": 7.187, "c": 8.883, "alpha": 102.28, "beta": 90.15, "gamma": 93.1}, "sites": [["Zn", "1a", 0, 0, 0], ["Zn", "2i", 0.0208, 0.023, 0.6688], ["V", "2i", 0.1233, 0.5836, 0.7632], ["V", "2i", 0.4552, 0.7126, 0.1064], ["V", "2i", 0.4575, 0.7132, 0.471], ["O", "2i", 0.1074, 0.8222, 0.8003], ["O", "2i", 0.1687, 0.8431, 0.1407], ["O", "2i", 0.1714, 0.8452, 0.4821], ["O", "2i", 0.1936, 0.521, 0.2534], ["O", "2i", 0.3018, 0.5286, 0.9228], ["O", "2i", 0.301, 0.5264, 0.5856], ["O", "2i", 0.3459, 0.1666, 0.3936], ["O", "2i", 0.3493, 0.1651, 0.9878], ["O", "2i", 0.3722, 0.2205, 0.7013]], "relaxed_in": "r²SCAN", "starting_structure": "a calculated one from the Open Quantum Materials Database"}, "ground_state": {"method": "r²SCAN", "program": "dft", "energy_above_hull_meV_per_atom": 10, "magnetic_order": "none"}, "notes_on_the_results": {"notes": ["The zone's boundary is listed only where a wave doubles the cell. The softest mode there has 34% of its kinetic energy on V, 33% on Zn and 32% on O."]}, "run_times": {"this_property": ["r²SCAN single point, 379 runs: from 9 s (27 atoms, 96 k-points) to 2.3 min (54 atoms, 48 k-points) on 16 vCPUs, summing to 3.0 h.", "r²SCAN DFPT permittivity and Born charges with their ground state (27 atoms, 60 k-points, further k-points of its own for the field's response): 21 s on 16 vCPUs (AMD EPYC).", "phonopy, phonon spectrum and thermal properties from given force constants (27 atoms): 19 s on 4 vCPUs (AMD EPYC).", "phonopy, phonon density of states from given force constants (27 atoms): 6 s on 4 vCPUs (AMD EPYC).", "phonopy, phonon dispersion from given force constants (27 atoms): 2 s on 4 vCPUs (AMD EPYC).", "Together these used 47 vCPU-hours."]}}